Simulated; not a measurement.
{"material": "amorphous SiO₂/largely crystalline HfO₂ with an oxide layer of 75% Rb and 25% Ti", "family": "dipole layers between amorphous silica and largely crystalline hafnia", "design": {"dopant": "Ti", "codopant": "Rb", "share": 75}, "added_cations_1e14_per_cm2": {"Rb": 5.44, "Ti": 1.81}, "method": "Learned potentials made this structure. NEP89 quenched the two films, and PET-MAD relaxed them, and then, with every mass set to 25 u, melted the middle of the stack at 5000 K, held it at 3200 K for 4.5 ps, cooled it to 1400 K in 9 ps and then to 100 K, and relaxed it. r²SCAN at 500 eV (PAW, Γ point, dipole correction) then relaxed it for up to 12 steps, towards 0.12 eV/Å. Atoms tagged 0 stayed where the potentials put them, and those tagged 2 moved as one body. The undoped stacks' and crystalline oxides' values were calculated beforehand in the DFT code, with the same PAW files. A threshold shift is the vacuum step of a blank, which is the same stack with a layer of HfO₂, less this stack's.", "check_against_measurements": "This method missed its check: for six elements, differences between mean shifts were 0.32 V off, where 0.25 was allowed and predicting no change gives 0.44. That supports a large change's direction, and not its size. The other quantities are unchecked. No measured shift was compared for Rb. Measured with Ti alone, in other stacks: about +0.25 V for 1 nm of its oxide (Maeng et al., Applied Physics Letters 96, 082905, 2010).", "limits": "There is no silicon channel, gate metal or fixed charge, and the layer was put at the interface by hand. The potentials have no explicit long-range electrostatics. PET-MAD's energies favour large dipoles more than r²SCAN's do, so it probably exaggerates differences between layers. The slab's free faces can set its gap. The melt's height is fixed by an assumed volume for each oxide, which the added thickness mostly repeats.", "note": "This is one small glass. Its step scatters from glass to glass by 0.6 to 1.2 V, depending on the layer, so only the mean of many is a prediction. A state's shares are as the DFT code divides it among the atoms, and another division would give other shares.", "zero_of_the_shifts": "The blank only adds HfO₂ to HfO₂, which should shift nothing, yet its vacuum step lies 0.26 ± 0.05 V from that of the stack with no layer, for an unknown cause. So the zero of these shifts is unsure by about that much, and those from the blank were mostly more negative than the measured ones.", "threshold_shift_of_all_cells_V": {"mean": -1.564, "standard_error": 0.106, "cells": 126, "mean_from_the_stack_with_no_layer": -1.302}, "r2SCAN": {"vacuum_step_hafnia_less_silica_eV": -0.654, "slab_gap_eV": 3.337, "highest_filled_state_shares": {"Si": 0.0, "O": 0.91, "Hf": 0.05, "Rb": 0.03, "Ti": 0.0}, "lowest_empty_state_shares": {"Si": 0.0, "O": 0.2, "Hf": 0.05, "Rb": 0.0, "Ti": 0.74}, "threshold_shift_V": -1.141, "largest_force_left_eV_per_angstrom": 0.07, "dopants": {"Rb": {"effective_coordination_number": 4.88, "oxygen_bond_angstrom": 2.925, "share_of_its_oxygens_on_Si": 0.55, "share_of_its_oxygens_on_Hf": 0.45}, "Ti": {"effective_coordination_number": 4.91, "oxygen_bond_angstrom": 1.904, "share_of_its_oxygens_on_Si": 0.1, "share_of_its_oxygens_on_Hf": 0.9}}, "Si_O_Si_bridges": 46, "oxygens_on_one_Si": 4, "O_O_bonds": 0}, "structure_from_the_learned_potentials": {"cell_angstrom": [10.5, 10.5, 29.0], "elements": "Si O O Si O O Si O O O O O O O O O O O Si Si O Si O O O O Si Si O O Si O O Si Si O Si O Si Si O O O O Si Si O O O O O O O Si Si O O O Si Si Si O O Si O O O Si O O O Si O O O O Hf O O O O Hf O O O O Hf O O O O O O Hf O Hf O O Hf O O O O Hf Hf Hf Hf Hf O Hf Hf Hf Hf O Hf Hf Hf O Hf O O O O Hf O Hf O O O O O O O O O O Hf O O Hf O Hf O O O O O Rb Rb Rb O Ti O Rb Ti Rb Rb O O", "tags": "001001101000110110010000100110111011001001111000011011011100100101110101111211211112112222121222212212221121211121221122111221112212122211222112111111111111111", "positions_angstrom": [[9.808, 4.388, 5.916], [6.827, 3.411, 7.709], [0.853, 9.106, 13.455], [0.954, 9.727, 6.363], [6.502, 7.398, 5.367], [4.853, 6.766, 9.809], [3.035, 4.556, 9.154], [2.878, 5.903, 8.272], [1.707, 9.454, 10.919], [0.759, 0.532, 5.377], [5.803, 4.938, 5.919], [9.678, 7.114, 7.371], [8.463, 8.019, 9.636], [6.116, 1.324, 12.388], [9.866, 4.404, 7.53], [3.296, 8.539, 9.046], [6.985, 9.941, 10.766], [4.779, 7.23, 7.204], [6.358, 0.833, 6.351], [8.511, 9.524, 10.311], [8.28, 4.0, 5.521], [10.03, 7.358, 5.808], [0.396, 3.266, 5.423], [7.738, 0.859, 7.25], [6.41, 4.35, 10.078], [0.888, 8.255, 5.682], [6.811, 3.658, 6.113], [0.528, 8.778, 11.964], [4.395, 10.28, 10.997], [4.859, 0.7, 7.067], [10.498, 4.177, 9.003], [5.6, 6.02, 12.047], [6.685, 3.913, 12.628], [3.263, 0.778, 7.501], [5.835, 3.285, 9.004], [3.382, 4.936, 10.727], [3.914, 7.117, 8.547], [10.159, 9.804, 7.385], [7.275, 2.432, 12.909], [6.037, 6.415, 6.562], [4.265, 3.652, 8.528], [0.104, 7.146, 11.8], [5.827, 1.797, 9.77], [1.608, 3.825, 9.023], [4.183, 6.351, 11.265], [0.844, 1.93, 6.228], [7.196, 6.24, 7.721], [6.655, 10.052, 5.37], [10.175, 5.834, 5.241], [10.139, 4.463, 12.138], [10.192, 5.599, 9.75], [2.39, 1.992, 6.791], [0.649, 2.018, 12.266], [5.844, 0.605, 10.913], [7.415, 8.677, 5.764], [9.524, 9.417, 11.554], [9.866, 3.037, 9.961], [3.025, 0.662, 9.127], [9.21, 0.554, 7.897], [8.287, 7.394, 8.139], [10.016, 2.86, 11.612], [6.299, 2.237, 5.506], [8.869, 8.301, 5.12], [3.058, 9.779, 10.058], [10.222, 1.77, 7.428], [8.147, 5.916, 11.467], [1.062, 5.394, 18.222], [6.766, 5.048, 11.491], [7.6, 8.695, 7.406], [9.009, 0.28, 9.447], [2.43, 9.941, 7.031], [9.806, 5.827, 11.311], [6.291, 8.534, 16.718], [0.88, 8.13, 18.166], [6.308, 5.359, 20.111], [6.237, 8.893, 23.869], [2.684, 4.013, 18.688], [9.359, 8.743, 16.438], [2.738, 8.896, 23.871], [0.96, 0.169, 18.081], [2.7, 0.084, 20.148], [7.943, 7.445, 16.65], [9.781, 2.604, 19.878], [4.483, 6.49, 21.866], [4.327, 2.801, 18.17], [4.357, 5.378, 18.231], [4.482, 2.492, 23.443], [9.735, 6.454, 23.828], [0.985, 9.215, 22.058], [2.735, 3.641, 23.88], [8.318, 5.904, 17.999], [6.233, 1.199, 23.814], [6.384, 4.249, 16.484], [2.736, 10.33, 22.337], [0.977, 1.244, 21.858], [6.237, 10.33, 22.341], [4.481, 1.24, 21.857], [5.92, 7.949, 19.533], [9.736, 10.334, 22.344], [9.737, 8.898, 23.875], [9.699, 5.347, 20.154], [4.486, 9.213, 22.052], [7.986, 1.243, 21.861], [4.487, 7.746, 23.447], [9.801, 9.352, 18.477], [7.938, 1.575, 19.735], [0.983, 2.492, 23.448], [9.8, 4.094, 18.401], [6.23, 3.641, 23.87], [1.019, 6.769, 19.691], [8.075, 6.774, 19.809], [0.983, 1.457, 19.698], [7.988, 7.746, 23.448], [7.996, 8.367, 18.572], [6.233, 5.081, 22.346], [2.734, 5.082, 22.353], [4.493, 6.639, 19.801], [3.017, 8.673, 16.414], [0.986, 7.748, 23.452], [9.733, 1.202, 23.818], [9.376, 3.974, 16.345], [4.583, 10.321, 18.243], [2.913, 7.823, 19.526], [9.735, 5.084, 22.354], [7.988, 6.492, 21.865], [2.615, 9.334, 18.122], [9.738, 0.108, 20.151], [6.243, 0.062, 20.203], [7.986, 3.966, 22.06], [7.989, 9.215, 22.055], [2.697, 5.341, 20.266], [2.736, 6.453, 23.824], [7.908, 3.211, 18.447], [2.731, 1.199, 23.808], [0.984, 3.968, 22.066], [6.238, 6.45, 23.818], [6.014, 3.973, 18.479], [9.818, 7.885, 20.049], [4.481, 3.963, 22.055], [7.983, 2.495, 23.447], [9.733, 3.643, 23.88], [4.433, 1.31, 19.717], [2.707, 2.604, 20.096], [0.981, 6.495, 21.87], [3.358, 7.324, 12.151], [1.054, 2.906, 18.138], [8.547, 2.19, 11.966], [3.103, 2.404, 11.855], [4.578, 6.449, 15.637], [10.217, 0.872, 14.858], [7.672, 2.55, 14.459], [7.855, 4.238, 15.481], [6.092, 2.545, 19.968], [0.874, 7.086, 15.399], [6.338, 9.514, 18.427], [3.466, 9.537, 13.889], [7.39, 8.131, 13.15], [7.869, 6.107, 15.081], [7.817, 0.275, 18.182]]}, "structure_after_r2SCAN": {"cell_angstrom": [10.5, 10.5, 29.0], "elements": "Si O O Si O O Si O O O O O O O O O O O Si Si O Si O O O O Si Si O O Si O O Si Si O Si O Si Si O O O O Si Si O O O O O O O Si Si O O O Si Si Si O O Si O O O Si O O O Si O O O O Hf O O O O Hf O O O O Hf O O O O O O Hf O Hf O O Hf O O O O Hf Hf Hf Hf Hf O Hf Hf Hf Hf O Hf Hf Hf O Hf O O O O Hf O Hf O O O O O O O O O O Hf O O Hf O Hf O O O O O Rb Rb Rb O Ti O Rb Ti Rb Rb O O", "tags": "001001101000110110010000100110111011001001111000011011011100100101110101111211211112112222121222212212221121211121221122111221112212122211222112111111111111111", "positions_angstrom": [[9.808, 4.388, 5.916], [6.827, 3.411, 7.709], [0.853, 9.009, 13.428], [0.954, 9.727, 6.363], [6.502, 7.398, 5.367], [4.823, 6.74, 9.834], [3.022, 4.536, 9.13], [2.878, 5.903, 8.272], [1.636, 9.36, 10.856], [0.759, 0.532, 5.377], [5.803, 4.938, 5.919], [9.678, 7.114, 7.371], [8.485, 7.973, 9.635], [6.059, 1.202, 12.213], [9.866, 4.404, 7.53], [3.271, 8.526, 9.003], [6.931, 9.839, 10.641], [4.779, 7.23, 7.204], [6.358, 0.833, 6.351], [8.494, 9.48, 10.298], [8.28, 4.0, 5.521], [10.03, 7.358, 5.808], [0.396, 3.266, 5.423], [7.738, 0.859, 7.25], [6.397, 4.219, 10.12], [0.888, 8.255, 5.682], [6.811, 3.658, 6.113], [0.487, 8.714, 11.942], [4.337, 10.192, 10.925], [4.859, 0.7, 7.067], [10.502, 4.156, 8.988], [5.542, 5.824, 12.078], [6.74, 3.713, 12.646], [3.263, 0.778, 7.501], [5.817, 3.229, 8.987], [3.36, 4.853, 10.707], [3.914, 7.117, 8.547], [10.159, 9.804, 7.385], [7.28, 2.185, 12.742], [6.037, 6.415, 6.562], [4.265, 3.652, 8.528], [0.017, 7.076, 11.822], [5.781, 1.692, 9.638], [1.602, 3.812, 8.96], [4.162, 6.24, 11.27], [0.844, 1.93, 6.228], [7.196, 6.24, 7.721], [6.655, 10.052, 5.37], [10.175, 5.834, 5.241], [10.119, 4.358, 12.102], [10.176, 5.559, 9.756], [2.39, 1.992, 6.791], [0.696, 1.936, 12.162], [5.779, 0.488, 10.768], [7.415, 8.677, 5.764], [9.478, 9.37, 11.566], [9.88, 2.986, 9.898], [2.972, 0.65, 9.114], [9.21, 0.554, 7.897], [8.287, 7.394, 8.139], [10.037, 2.761, 11.535], [6.299, 2.237, 5.506], [8.869, 8.301, 5.12], [2.984, 9.749, 10.02], [10.222, 1.77, 7.428], [8.102, 5.811, 11.482], [0.845, 4.296, 17.986], [6.753, 4.895, 11.548], [7.6, 8.695, 7.406], [9.009, 0.235, 9.439], [2.43, 9.941, 7.031], [9.758, 5.738, 11.312], [6.111, 7.614, 16.379], [0.665, 7.044, 17.894], [6.074, 4.278, 19.822], [6.004, 7.778, 23.588], [2.464, 2.927, 18.41], [9.14, 7.782, 16.183], [2.506, 7.781, 23.589], [0.743, -0.909, 17.814], [2.47, -1.009, 19.869], [7.73, 6.498, 16.429], [9.561, 1.518, 19.619], [4.25, 5.375, 21.585], [4.112, 1.715, 17.877], [4.103, 4.293, 17.945], [4.249, 1.377, 23.161], [9.502, 5.339, 23.546], [0.752, 8.1, 21.776], [2.502, 2.526, 23.599], [8.049, 4.858, 17.698], [6.0, 0.084, 23.532], [6.142, 3.354, 16.245], [2.503, 9.215, 22.056], [0.745, 0.129, 21.576], [6.004, 9.216, 22.059], [4.248, 0.125, 21.576], [5.616, 6.866, 19.141], [9.504, 9.219, 22.062], [9.504, 7.783, 23.594], [9.444, 4.265, 19.874], [4.253, 8.098, 21.77], [7.753, 0.128, 21.58], [4.254, 6.631, 23.166], [9.602, 8.274, 18.224], [7.714, 0.501, 19.455], [0.75, 1.377, 23.166], [9.606, 3.013, 18.168], [5.997, 2.526, 23.589], [0.804, 5.684, 19.426], [7.849, 5.688, 19.534], [0.762, 0.368, 19.434], [7.755, 6.632, 23.167], [7.759, 7.338, 18.354], [6.001, 3.966, 22.065], [2.501, 3.967, 22.072], [4.254, 5.535, 19.524], [2.84, 7.655, 16.188], [0.753, 6.633, 23.171], [9.5, 0.087, 23.537], [9.328, 3.033, 16.136], [4.346, 9.287, 17.978], [2.674, 6.728, 19.289], [9.502, 3.969, 22.072], [7.756, 5.377, 21.584], [2.388, 8.253, 17.905], [9.509, -0.976, 19.873], [6.025, -1.036, 19.921], [7.753, 2.851, 21.779], [7.756, 8.1, 21.774], [2.477, 4.236, 19.991], [2.503, 5.338, 23.542], [7.692, 2.132, 18.134], [2.498, 0.084, 23.527], [0.752, 2.853, 21.784], [6.006, 5.336, 23.537], [5.787, 2.91, 18.198], [9.596, 6.787, 19.769], [4.248, 2.848, 21.774], [7.751, 1.38, 23.166], [9.5, 2.528, 23.598], [4.21, 0.248, 19.446], [2.489, 1.515, 19.816], [0.748, 5.38, 21.588], [3.303, 7.162, 12.173], [0.839, 1.798, 17.852], [8.559, 2.063, 11.797], [3.183, 2.395, 12.08], [4.407, 5.575, 15.306], [10.254, 0.554, 14.997], [7.623, 1.94, 14.272], [7.744, 3.467, 15.432], [5.874, 1.466, 19.689], [0.733, 6.503, 14.869], [6.098, 8.49, 18.153], [3.5, 9.147, 14.05], [7.575, 8.059, 13.378], [7.786, 5.239, 14.858], [7.569, -0.758, 17.889]]}, "run_times": ["melt and quench of 2 cells with the learned potential PET-MAD, 64 runs (159 atoms): 2,963 to 5,869 s each on 4 vCPUs (AMD EPYC, Intel Xeon).", "r²SCAN relaxation, 126 runs (159 atoms): 98 to 1,283 s each on 16 vCPUs (AMD EPYC, Intel Xeon).", "HSE06 single point, 4 runs (159 atoms): 597 to 708 s each on 16 vCPUs (AMD EPYC)."]}